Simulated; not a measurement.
{"formula": "Ca2LaZn2Si2", "space_group": "R-3m", "property": "one free layer's structure and bands, and the energy to peel it off the crystal", "method": {"name": "r²SCAN+rVV10", "program": "dft", "known_error": "In our tests its exfoliation energies lay within the wide scatter of measurements for three crystals and 35% under the one measurement for a fourth, and of gapless layers only graphene has been compared, whose work function it put 0.3 eV too low."}, "notes": ["The layer's values leave out spin–orbit coupling.", "The layer was relaxed with about 14 Å of vacuum between its images, keeping its symmetry, and wasn't tested for distortions or unstable vibrations. Its cell is converged to about 0.3% by its stress, with any steps made between relaxations in fixed cells.", "The space group and the ground state are the bulk crystal's, as are the sizes of the errors in the later notes, though their warnings about the method hold for the layer too."], "caution": "Some of these results are doubtful; see the notes after them.", "values": {"exfoliation_energy_meV_per_Å2": 63.8, "exfoliation_energy_meV_per_atom": 137, "exfoliation_energy_from_a_better_stacking_meV_per_Å2": 64.3, "layer_band_gap_eV": 0.0, "layer_states_at_fermi_level_per_eV_per_atom": 0.64, "layer_work_function_eV": 3.37, "layer_magnetic_order": "none", "layer_thickness_between_outermost_nuclei_Å": 8.33, "layer_strain_when_freed_percent": 0.2, "layer_spacing_in_the_crystal_Å": 11.86, "shortest_contact_between_layers_Å": 4.16}, "structure": {"free_layer": {"layer_group_in_its_standard_setting": "p-3m1", "cell": {"a": 4.17, "b": 4.17, "gamma": 120.0}, "columns": ["element", "x", "y", "height_Å"], "atoms": [["Ca", 0.0, 0.0, -4.163], ["Ca", 0.0, 0.0, 4.163], ["La", 0.0, 0.0, 0.0], ["Zn", 0.6667, 0.3333, -2.259], ["Zn", 0.3333, 0.6667, 2.259], ["Si", 0.3333, 0.6667, -2.109], ["Si", 0.6667, 0.3333, 2.109]], "relaxed_in": "r²SCAN+rVV10"}, "bulk_crystal": {"cell": {"a": 4.163, "c": 35.577}, "sites": [["Ca", "6c", 0, 0, 0.119], ["La", "3a", 0, 0, 0], ["Zn", "6c", 0, 0, 0.3946], ["Si", "6c", 0, 0, 0.2724]], "relaxed_in": "r²SCAN+rVV10", "starting_structure": "a calculated one from the Alexandria database"}}, "ground_state": {"method": "r²SCAN+rVV10", "program": "dft", "energy_above_hull_meV_per_atom": 53, "magnetic_order": "none"}, "notes_on_the_results": {"notes": ["Those differ slightly, which adds to the error of any difference between the runs, and can by itself fail a check.", "By an estimate from runs of rigid layers, the crystal would gain 0.5 meV/Å² by sliding its layers to another stacking.", "The shortest contact between the crystal's layers is Ca–Ca, which may be partly a chemical bond, unlike those in the van der Waals crystals of our tests."]}, "run_times": {"this_property": ["r²SCAN+rVV10 single point, 4 runs (7 atoms, 1,014 k-points): 13 to 21 s each on 16 vCPUs (AMD EPYC), summing to 65 s.", "r²SCAN+rVV10 single point, 4 runs (7 atoms, 169 k-points, cell with vacuum): from 18 s to 93 s (spin-polarised) on 4 vCPUs (AMD EPYC), summing to 3.4 min.", "r²SCAN+rVV10 relaxation in a fixed cell, 3 runs (7 atoms, 169 k-points, cell with vacuum): from 30 s (5 steps) to 41 s (6 steps) on 16 vCPUs (AMD EPYC), summing to 1.8 min.", "r²SCAN+rVV10 single point with band energies (7 atoms, 169 k-points, bands at 100 k-points, cell with vacuum): 14 s on 16 vCPUs (AMD EPYC).", "Together these used 63 vCPU-minutes."]}}